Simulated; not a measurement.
{"formula": "Na6AlF12", "space_group": "R-3", "property": "orbital make-up of the electronic states", "method": {"name": "r²SCAN, with Löwdin's projections of the states", "program": "our DFT code", "known_error": "In our tests on 61 crystals, our DFT code and VASP agreed within 0.05 eV on a centre and 1 point on a share nine times in ten, but another choice of orbitals often changes a share by 10 to 60% of itself, and typically moves a centre by 0.1 eV, or by 0.3 for an early metal's d and 0.7 for a metal's p."}, "notes": ["Our DFT code projects the states on free atoms' orbitals, made orthogonal by Löwdin's method, and our own script averages over energy, so counts and shares are approximate.", "A shell's centre is the mean energy of the middle 80% of its filled states, over all its element's atoms, and its marks are the means around their 10% and 90% points. Its count includes its share of the bonds, so a formally empty shell has one too.", "What a shell has below the lowest energy that is counted, as in the 2s bands of N, O and F, is left out, so its count can be short.", "Energies are from the valence-band top, and states are counted down to −12 eV. A shell may have gaps between its marks, so its centre is a mean and needn't be a level. Weight in a distant band can pull a mark far out, and the centre too.", "The shares of the highest filled and the lowest empty state are means over any states that are degenerate with them. Those within 0.3 eV can differ, since a flatter band nearby can outweigh that state.", "The rest of the states lies in shells that aren't named, such as most elements' outer s, or in no orbital, as between the atoms. Most metals' empty p shells aren't projected on, so their neighbours' counts and shares take in part of that weight.", "The remaining notes are on the crystal's structure and ground state.", "Where the moments lie on non-metals, the gap in r²SCAN can be far narrower than a hybrid functional's.", "r²SCAN can choose the wrong magnetic order, or give one to a crystal that really has none."], "values": {"filled_shells": {"Al 3p": {"electrons_per_atom": 0.5, "centre_eV": -2.55, "lower_mark_eV": -2.8, "upper_mark_eV": -1.7}, "F 2p": {"electrons_per_atom": 5.6, "centre_eV": -1.59, "lower_mark_eV": -3.1, "upper_mark_eV": -0.3}}, "shares_within_0.3_eV_of_the_valence_band_top_percent": {"F 2p": 100}, "shares_within_0.3_eV_of_the_conduction_band_bottom_percent": {"F 2p": 96, "the rest": 4}, "shares_of_the_highest_filled_state_percent": {"F 2p": 100}, "shares_of_the_lowest_empty_state_percent": {"F 2p": 95, "the rest": 5}, "other_spins_edge_below_the_valence_band_top_eV": 0.02, "other_spins_edge_above_the_conduction_band_bottom_eV": 6.52, "top_and_bottom_have_opposite_spins": false}, "structure": {"cell": {"a": 9.597, "c": 9.071}, "sites": [["Na", "18f", 0.0562, 0.4747, 0.3279], ["Al", "3a", 0, 0, 0], ["F", "18f", 0.0418, 0.1748, 0.89], ["F", "18f", 0.0799, 0.2503, 0.3954]], "relaxed_in": "r²SCAN", "starting_structure": "a calculated one from the Alexandria database"}, "ground_state": {"method": "r²SCAN", "program": "our DFT code", "energy_above_hull_meV_per_atom": 32, "magnetic_order": "ferromagnetic"}, "run_times": {"this_property": ["Our DFT code, r²SCAN single point with density of states (19 atoms, 4×4×4 k-mesh, 9×9×9 k-mesh for the density of states, spin-polarised): 44 s on 16 vCPUs (Intel Xeon)."]}}